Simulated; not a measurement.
{"step": "Zn(C2H5)2* → Zn(C2H5)* + C2H5*", "covered_by": "F*, 10 in the cell, or 9.9 a nm²", "face": "Rh(111)", "about": "Part of a network of reactions for the thermal atomic layer deposition of Rh on itself. The slab was cut from the crystal at rev-vdW-DF2's lattice (a = 3.811 Å), and is 6.6 Å thick, with its lowest 50% of atoms held. In rev-vdW-DF2's tests of this slab with Cl, CO and an adatom, a finer k-mesh than the energies' moved an energy of adsorption by up to 0.01 eV (0.6%), a wider cell (where the site was the same) by 0.04 eV (2.1%), and more held layers by 0.06 eV (3.0%), where the percentages are of those energies' mean size. The clean slab has no moment in rev-vdW-DF2, but r²SCAN+rVV10 has a magnetic state that is 3 meV an atom lower, which isn't used.", "method": "Plane-wave PAW DFT in our DFT code. rev-vdW-DF2 made the structures and vibrations, from starts that learned potentials proposed, and r²SCAN+rVV10, optB88-vdW and RPBE are single points on those structures. optB88-vdW is close kin to rev-vdW-DF2, so their agreement shows little. RPBE has no dispersion, so it binds large fragments too weakly, to the slab and to each other. A star marks what is adsorbed. Energies are electronic, with no zero-point energy unless they say so. PET-MAD ran with D3 dispersion. The slab is Rh64, with its lowest 32 atoms held, in a cell of 1.01 nm² by 27.5 Å, with a dipole correction. Its k-mesh is 2×2 shifted for structures and 3×3 shifted for energies, which are extrapolated from a Gaussian smearing of 0.2 eV. Each energy had a search for lower electronic states. rev-vdW-DF2's also tested for a magnet, and the other methods have spin only where it found one. In a bond or a structure the slab's atoms are marked (s) and the layer's (l), and z is from the slab's highest atom under the layer alone. Atoms count as bonded within 1.22 times the sum of their covalent radii plus 0.1 Å, and hollows of different stacking aren't told apart. Wavenumbers are with the slab held still, so by the reduced mass the stretch of a bond to one of its atoms is too low, by up to about half where that atom is much the lighter. The layer is held still too, so the stretch of a heavy atom's bond to one of its light atoms can be several times too low. The layer's copies are spectators, and whatever the equation names is added to them. Every structure has that same count, which stay whole on the slab but are arranged anew, and its energy is taken against the layer alone, as its own search arranged it, which needn't be the lowest way. What is added can squeeze the spectators into the rest of a small cell, which can cost more than on a wide face at this coverage. Only a metal atom that is added, bare or in a complex, may bond to spectators, and not if one of its ligands is their like. Any other bond to one counts as another species, and so as another step. Whether such a layer would form, or last at a process's temperature, isn't tested here. Each reactant and product is at its lowest found, in a cell of its own with the whole layer. But Zn(C2H5)2* was sought by landing the free molecule, so a lower form may lie behind a barrier. A path may pass through such a form, and the values still count from the given one.", "the_layer_alone_in_rev-vdW-DF2": {"copies_by_their_bonds": {"F to 2 Rh": 4, "F to 1 Rh": 3, "F to 3 Rh": 3}}, "search": "The learned potential PET-MAD began 36 scans and 80 guesses with the bonds half made, tried tops in 64 further arrangements of the spectators, and refined the lowest. DFT tried 2 of its lowest paths, and a lower one may exist. Moves between sites, of the spectators too, are taken to be faster than the step.", "known_errors": ["Against 15 barriers of small molecules on Ru, Rh, Ir and NiAl, derived from measurements (three are those of functionals that match molecular beams, one of them RPBE), the mean absolute error was 0.41 eV (46% of the mean size) in rev-vdW-DF2, 0.50 (55%) in r²SCAN+rVV10, 0.35 (39%) in optB88-vdW and 0.16 (18%) in RPBE. On average rev-vdW-DF2 put the 7 from the gas 0.56 eV (77%) too low, the 5 splittings on the surface 0.29 eV (31%) too low and the 3 recombinations 0.28 eV (22%) too high. In rev-vdW-DF2, 29 differences between them of over 0.2 eV (0.87 on average) were 58% off, and 86% had the right sign. So rev-vdW-DF2 missed our pass mark (0.2 eV and 25%, with differences under 50% off and 85% right in sign). RPBE met it. Trends between faces are barely tested. No measured case had a halogen, a precursor or a large ligand, or was on Mo or a silicide.", "In all 26 whole reactions that were checked against tabulated enthalpies (of metal halides, carbonyls and RuO₄), all four methods put the way from the gaseous precursor to the film too far uphill, by a mean 1.6 to 1.9 eV a molecule (47% to 57% of the mean size). Their spread doesn't show this error, and how it's shared among the steps is unknown.", "That check is of clean faces. Among spectators only two values were checked, water's binding among O on Ru and CO's barrier to burning among O on Rh (with 0.44 of a layer, against the measured 0.5), and the mean absolute error was 0.18 eV (20% of the mean size) in rev-vdW-DF2, 0.33 (37%) in r²SCAN+rVV10, 0.18 (21%) in optB88-vdW and 0.27 (30%) in RPBE. These are too few for a pass.", "A lower arrangement may exist. A fragment that is no step's reactant has seldom had such a start.", "Of 161 random states and tops on covered faces, a search twice as long from another seed found one lower by over 0.1 eV for 29 (18%), by 1.12 eV at most, and only a higher one for 25. It found one for 1 of the 2 that had none.", "In 14 random cases with no spin in the narrower cells, VASP's r²SCAN+rVV10 gave the saddles' heights over their two ends within 0.008 eV of this program's on average (1.0% of their mean size), and 0.04 eV at worst."], "outcome": "On the lowest proposed path DFT couldn't converge this step's saddle, so the barrier is only an estimate, which may be too high or too low. The top is no stationary point: DFT relaxed it with its reacting coordinates held where PET-MAD's path was highest, and with springs on any other bond within the adsorbate that was about to part. ", "in_rev-vdW-DF2": {"apart": {"C2H5*": "C to 1 Rh; H to 1 Rh"}, "at_the_top": {"bonds_to_the_slab_Å": {"H7–Rh(s)": [1.97]}, "own_bonds_Å": {"C2–C5": 1.42, "C5–H7": 1.21, "Zn1–C9": 1.98, "C9–C12": 1.52}, "bader_charge_e": 1.37, "bader_charges_e": {"Zn1": 1.12, "C2": -0.03, "C5": -0.03, "C9": -0.22, "C12": 0.04}, "work_function_eV": {"the_layer_alone": 7.8, "with_it": 5.67}, "wavenumbers_cm-1": "35 44 50 86 111 123 127 141 159 165 227 237 261 284 464 488 645 757 840 880 917 954 987 1078 1098 1133 1183 1199 1288 1364 1390 1409 1430 1437 1457 1899 2905 2954 2967 2974 3000 3025 3052 3060 3161", "to_the_nearest_spectators_Å": ["Zn1–F(l) 1.97", "Zn1–F(l) 2.02", "Zn1–F(l) 2.02"]}}, "notes": ["Zn(C2H5)2* has no energy on this layer, as no state was found in which both stay whole, with no bond between them that would count as another species.", "On the clean face's lowest proposed path DFT found no saddle, as it only falls towards the products, so there is no top to compare."], "run_times": ["a search for a fragment's layers with the learned potential PET-MAD (88 atoms): 1,709 s on 16 vCPUs (AMD EPYC).", "anneals by molecular dynamics, and relaxations with a learned potential, and not DFT (74 atoms): 104 s on one shared H100.", "relaxations with a learned potential, and not DFT (74 atoms): 1 s on one shared H100.", "rev-vdW-DF2 relaxation of a slab in our DFT code, 4 runs (74 atoms): 43 to 80 s each on 16 vCPUs (AMD EPYC).", "rev-vdW-DF2 single point on a slab in our DFT code, with a search for lower electronic states, 4 runs (74 to 89 atoms): 26 to 797 s each on 16 vCPUs (AMD EPYC, Intel Xeon).", "a search for a fragment's poses with the learned potential PET-MAD (79 atoms): 1,550 s on 16 vCPUs (AMD EPYC).", "a search for a step's saddles with the learned potential PET-MAD, 2 runs (79 to 89 atoms): 1,590 to 4,034 s each on 16 vCPUs (AMD EPYC, Intel Xeon).", "a search for a fragment's poses among spectators with the learned potential PET-MAD (89 atoms): 793 s on 16 vCPUs (Intel Xeon).", "rev-vdW-DF2 search for a saddle and its ends in our DFT code, with the learned potential PET-MAD choosing the steps (89 atoms): 1,741 s on 16 vCPUs (AMD EPYC).", "r²SCAN+rVV10 single point on a slab in our DFT code, with a search for lower electronic states, 2 runs (74 to 89 atoms): 228 to 645 s each on 16 vCPUs (AMD EPYC, Intel Xeon).", "optB88-vdW single point on a slab in our DFT code, with a search for lower electronic states, 2 runs (74 to 89 atoms): 87 to 165 s each on 16 vCPUs (AMD EPYC, Intel Xeon).", "RPBE single point on a slab in our DFT code, with a search for lower electronic states, 2 runs (74 to 89 atoms): 53 to 60 s each on 16 vCPUs (AMD EPYC, Intel Xeon).", "rev-vdW-DF2 force constants of an adsorbate by finite differences in our DFT code, 3 runs (89 atoms): 570 to 1,259 s each on 16 vCPUs (AMD EPYC, Intel Xeon)."]}